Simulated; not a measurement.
{"reaction": "[Al(H₂O)₆]³⁺ + F⁻ ⇌ [AlF(H₂O)₅]²⁺ + H₂O", "what": "Binding of F⁻, to give Al(III) with 1 × fluoride, at a net charge of +2", "ligand": {"name": "fluoride", "as_a_neutral_molecule": "HF", "SMILES_without_its_movable_protons,_and_with_its_donors_numbered": "[F-:1]"}, "about": "An equilibrium in water at 25 °C and infinite dilution, of the sort that decides what wet etches, cleans and polishes dissolve and keep in solution. A complex here has one central atom, and is given in its lowest form found, with whatever number of bound waters that has. Ions and ligands are crossed to fill series, so many of these species would really precipitate, polymerise or react further, or form too slowly to be seen, and none of that is considered.", "series": ["Binding of F⁻, to give M(III) with 1 × fluoride, at a net charge of +2", "Binding of L, with a charge of −1, to give Al(III) with 1 × L, at a net charge of +2", "Binding of F⁻, to give Al(III) with n × fluoride, at a net charge of +3 − n"], "method": {"solvent": "There are two models of the water, both inside a continuum. The fuller one gives each solute 12 explicit outer waters, beyond any that are bound to its centre. The other has no outer waters. The continuum has no hydrogen bonds, and hydrates small or highly charged ions too weakly, so without outer waters a reaction that neutralises charge is often too favourable by many powers of ten.", "structures": "The learned potential OrbMol-v2, with a cheap continuum and corrections from DFT, searched the number of bound waters, the donors, the protons' places, the shape and the conformation. The lowest forms were then relaxed in B3LYP-D4 by PySCF, in C-PCM water with SMD's radii, with def2-SVP on H to F, def2-TZVP on heavier atoms (less the main groups' f functions), and diffuse functions on N, chalcogens and halogens. They were ranked by their free energy in ωB97M-V, the main method, less 8 kJ/mol for each bound water, which is our estimate of its gain from outer waters. The lowest was given outer waters, as were any close second and any likely form with one or two more bound waters, which may last only among outer ones. The lowest of those was then taken, by that method and the potential's vibrations, or by DFT's own where those were in doubt. It's used in every method. The model with no outer waters uses the form from which that cluster was begun, which needn't be its own lowest. Except under its clusters, a species is described below as it is with no outer waters.", "outer_waters": "The learned potential searched about 250 arrangements of the outer waters on that form, and B3LYP-D4 relaxed the whole of the likeliest cluster in which the solute keeps its protons and ligands. Its vibrations are from one-sided differences of DFT's forces, less the potential's estimate of their anharmonic error. A solute X has the chemical potential of X(H₂O)₁₂, less that of (H₂O)₁₂ at a twelfth of the liquid's concentration. One minimum so stands for the liquid's many arrangements. Bound waters may come off as it relaxes, which leaves more than 12 outer ones, and those further ones are subtracted at water's own chemical potential. The solute's conformation isn't searched again among the waters, so it may keep an inner hydrogen bond that they would really open. A free ligand, or an ion with only water's ligands, usually has the mean of two or three independent searches. Any CCSD(T) value with outer waters is ωB97M-V's, plus what CCSD(T) changes in the reaction without them, in which each proton is for this counted as H₃O⁺ less H₂O. There is none if a species has another form among the waters.", "free_energies": "All methods share the terms for nuclear motion: a rigid rotor with B3LYP-D4's unscaled harmonic vibrations, from differences of its forces, with Grimme's free-rotor entropy for modes under about 100 cm⁻¹. Small imaginary wavenumbers, which waters' nearly free turns often give, count as real. The terms include the spin's multiplicity and the symmetry number, which for a complex and its clusters is that of its donors on the nearest ideal polyhedron, halved if it's chiral and its ligand isn't. A linear complex has the whole molecule's, if that is larger. Other forms, conformers and orbital degeneracy aren't counted. Solutes are at 1 mol/L, and water is the pure liquid.", "energies": "Final energies are single points by PySCF, in the def2-TZVPD basis with density fitting, in SMD's continuum of water at 25 °C, with SMD18's radii for Br and I and at least 2 Å for each metal. Elements past Kr have def2's scalar-relativistic core potentials, and there is no other relativity, no spin–orbit coupling and no counterpoise correction. The second continuum is C-PCM, with 1.2 times the van der Waals radii (1.32 Å for H, and at least 2.4 Å for metals) and no surface tensions. The values in a vacuum are on the same structures. There most ions with two or more negative charges don't bind their last electrons, which only the basis holds in. CCSD(T) is a composite estimate of its basis limit in a vacuum, with ωB97M-V's solvation energy added: Hartree–Fock in quadruple zeta, MP2's correlation extrapolated from triple and quadruple zeta (both by PySCF), and Psi4's DLPNO-CCSD(T) less its local MP2 in triple zeta, with its normal cut-offs, but for a tight one on pairs and looser ones on triples. The bases are jun-cc-pV(n+d)Z for H, B to F and Al to Cl, cc-pwCVnZ for the d block, and aug-cc-pwCVnZ less its highest diffuse shell for the heavier p block, with core potentials from Cu on. The d block's outer cores and the heavier p block's d shells are correlated, and other cores are frozen. On 14 small reactions of ours, the local approximation was 0.014 eV (0.6% of their mean size) from canonical CCSD(T) on average, and at most 0.04 eV (3%), and bound every complex a little too weakly.", "water": "With outer waters, a water molecule's chemical potential is the step from (H₂O)₁₂ to (H₂O)₁₃, by the means of about 16 searches of each. Without them, it's that of one molecule in the continuum, at 55.34 mol/L.", "properties": "Charges, spins and Wiberg's bond orders are of ωB97M-V's orbitals in SMD, in intrinsic atomic orbitals that are built on the free atoms' Hartree–Fock orbitals. The frontier levels are that calculation's too, where the lowest empty one is often a diffuse state, and the dipole is about the centre of mass.", "tests": "Of 464 species that were searched again with twice the starts, 13 came out over 14 kJ/mol lower with outer waters, which is 2.5 powers of ten in a constant, and 13 as much higher. The largest fall was 25 kJ/mol. Of 925 searches of outer waters on ions that had several, 1 ended over 25 kJ/mol above their middle one, or the lower of two. Such a stray is left out, but wouldn't be noticed in a complex with a ligand, which nearly always has only one. In 189 reactions with no outer waters, ωB97M-V/def2-QZVPPD was 2.9 kJ/mol from the main method on average (4.2% of their free energies' mean size). In 189 reactions with no outer waters, ωB97M-V by Psi4 was 0.9 kJ/mol from the main method on average (1.3% of their free energies' mean size).", "runs": "The runs below include those on rival forms, whose warnings needn't apply to the forms that are used."}, "results": [{"model": "with 12 outer waters", "equation": "[Al(H₂O)₆]³⁺ + F⁻ ⇌ [AlF(H₂O)₅]²⁺ + H₂O", "known_error": "Against 553 binding constants that were measured, or follow from measured constants, ωB97M-V's values with 12 outer waters were 2.5 powers of ten off on average (50% of their mean size), with a mean error of +1.8. The other methods' average misses were: PBE0-D3(BJ) 3.3, r²SCAN-D4 2.9, CCSD(T) 2.5 (on 131). Between like-charged cases that differ only in the ion or the ligand, the 2741 changes were off by 67% of their measured mean size, and 92% of the 1754 of a power of ten or more had the right sign. Within one oxidation state, the 2708 changes were off by 67% of their measured mean size, and 92% of the 1736 of a power of ten or more had the right sign. The check of ωB97M-V, whose marks were 2 powers of ten, 50% and 85%, was missed. For the 270 with a ligand that we class, like this one, as binding by one donor, the mean error was +0.3, with a standard deviation of 1.9. For the 51 with this case's charges, the mean error was +0.3, with a standard deviation of 2.1. For the 10 with this ion, the mean error was +3.8, with a standard deviation of 4.7. For the 44 with this ligand, the mean error was +0.1, with a standard deviation of 1.5.", "scatter": "Independent searches of one solute's outer waters scatter by about 6 kJ/mol, which here is a standard deviation of about 1.3 in the value.", "log₁₀ K of binding": {"ωB97M-V": 6.1, "PBE0-D3(BJ)": 5.8, "r²SCAN-D4": 5.9, "CCSD(T)": 8.0}, "agreement": "The 4 methods agree in sign, and span 2.2, or 36% of ωB97M-V's value. They share the structures and the model of the water, whose errors aren't in that spread."}, {"model": "with no outer waters", "equation": "[Al(H₂O)₆]³⁺ + F⁻ ⇌ [AlF(H₂O)₅]²⁺ + H₂O", "known_error": "Against 553 binding constants that were measured, or follow from measured constants, ωB97M-V's values with no outer waters were 9.3 powers of ten off on average (185% of their mean size), with a mean error of +9.3. The other methods' average misses were: PBE0-D3(BJ) 10.0, r²SCAN-D4 10.1, LC-ωPBE-D3(BJ) 10.4, CCSD(T) 9.1 (on 188). Between like-charged cases that differ only in the ion or the ligand, the 2741 changes were off by 121% of their measured mean size, and 93% of the 1754 of a power of ten or more had the right sign. Within one oxidation state, the 2708 changes were off by 120% of their measured mean size, and 93% of the 1736 of a power of ten or more had the right sign. The check of ωB97M-V, whose marks were 2 powers of ten, 50% and 85%, was missed. For the 270 with a ligand that we class, like this one, as binding by one donor, the mean error was +6.9, with a standard deviation of 5.1. For the 51 with this case's charges, the mean error was +10.5, with a standard deviation of 5.4. For the 10 with this ion, the mean error was +20.4, with a standard deviation of 11.9. For the 44 with this ligand, the mean error was +14.4, with a standard deviation of 3.7.", "log₁₀ K of binding": {"ωB97M-V": 25.7, "PBE0-D3(BJ)": 25.7, "r²SCAN-D4": 26.7, "LC-ωPBE-D3(BJ)": 24.6, "CCSD(T)": 27.6}, "agreement": "The 5 methods agree in sign, and span 3.0, or 12% of ωB97M-V's value. They share the structures and the model of the water, whose errors aren't in that spread.", "in_another_continuum": {"ωB97M-V in C-PCM": 30.5}}], "free_energy's_parts_kJ_per_mol": {"ωB97M-V energy in a vacuum": -1400.1, "ωB97M-V SMD solvation": 1263.1, "B3LYP-D4 nuclear motion, with spin and symmetry": -9.9, "total with no outer waters": -146.8, "ωB97M-V change to the model with outer waters": 111.8, "total with 12 outer waters": -35.1}, "species": [{"species": "[Al(H₂O)₆]³⁺", "spin": "singlet", "coordination_number": 6, "shape": "octahedral", "bonds_to_the_centre": [{"donor": "H₂O", "B3LYP-D4_lengths_Å": [1.901, 1.901, 1.902, 1.902, 1.902, 1.903], "ωB97M-V_bond_orders": [0.38, 0.38, 0.38, 0.38, 0.37, 0.38]}], "ωB97M-V_charges_e": {"Al": 1.6, "H₂O, on average": 0.23}, "most_positive_proton": {"on": "O", "ωB97M-V_charge_e": 0.462, "B3LYP-D4_bond_length_Å": 0.973}, "ωB97M-V_levels_eV": {"highest filled": -13.354, "lowest empty": 0.156}, "ωB97M-V_dipole_D": 2.11, "ωB97M-V_SMD_solvation_energy_kJ_per_mol": -1971.8, "CCSD_T1_diagnostic": 0.008, "B3LYP-D4_zero_point_energy_kJ_per_mol": 400.5, "B3LYP-D4_symmetric_stretch_of_the_bonds_to_the_centre_cm⁻¹": 475, "symmetry_number": 24, "searched": {"relaxations by the learned potential": 264, "constitutions ranked by DFT": 7, "forms that DFT began to relax": 2}, "its_clusters_with_outer_waters": [{"hydrogen_bonds_given_to_the_outer_waters": 12, "hydrogen_bonds_taken_from_them": 1, "ωB97M-V_charge_on_them_e": 1.05, "B3LYP-D4_bonds_to_the_centre_Å": {"H₂O": [1.897, 1.899, 1.904, 1.906, 1.91, 1.936]}, "ωB97M-V_chemical_potential_less_that_with_no_outer_waters_kJ_per_mol": -100.9}, {"hydrogen_bonds_given_to_the_outer_waters": 12, "hydrogen_bonds_taken_from_them": 1, "ωB97M-V_charge_on_them_e": 1.06, "B3LYP-D4_bonds_to_the_centre_Å": {"H₂O": [1.897, 1.903, 1.908, 1.912, 1.913, 1.917]}, "ωB97M-V_chemical_potential_less_that_with_no_outer_waters_kJ_per_mol": -102.1}, {"hydrogen_bonds_given_to_the_outer_waters": 12, "hydrogen_bonds_taken_from_them": 1, "ωB97M-V_charge_on_them_e": 1.04, "B3LYP-D4_bonds_to_the_centre_Å": {"H₂O": [1.903, 1.906, 1.907, 1.907, 1.916, 1.925]}, "ωB97M-V_chemical_potential_less_that_with_no_outer_waters_kJ_per_mol": -100.4}]}, {"species": "F⁻", "spin": "singlet", "ωB97M-V_most_negative_donor's_charge_e": -1.0, "ωB97M-V_levels_eV": {"highest filled": -10.196, "lowest empty": 3.901}, "ωB97M-V_dipole_D": 0.0, "ωB97M-V_SMD_solvation_energy_kJ_per_mol": -358.7, "CCSD_T1_diagnostic": 0.0207, "B3LYP-D4_zero_point_energy_kJ_per_mol": 0.0, "symmetry_number": 1, "its_clusters_with_outer_waters": [{"hydrogen_bonds_given_to_the_outer_waters": 0, "hydrogen_bonds_taken_from_them": 5, "ωB97M-V_charge_on_them_e": -0.36, "ωB97M-V_chemical_potential_less_that_with_no_outer_waters_kJ_per_mol": -73.5}, {"hydrogen_bonds_given_to_the_outer_waters": 0, "hydrogen_bonds_taken_from_them": 4, "ωB97M-V_charge_on_them_e": -0.35, "ωB97M-V_chemical_potential_less_that_with_no_outer_waters_kJ_per_mol": -68.4}, {"hydrogen_bonds_given_to_the_outer_waters": 0, "hydrogen_bonds_taken_from_them": 4, "ωB97M-V_charge_on_them_e": -0.33, "ωB97M-V_chemical_potential_less_that_with_no_outer_waters_kJ_per_mol": -70.5}]}, {"species": "[AlF(H₂O)₅]²⁺", "spin": "singlet", "coordination_number": 6, "shape": "octahedral", "opposite_each_other": ["F and H₂O", "H₂O and H₂O", "H₂O and H₂O"], "bonds_to_the_centre": [{"donor": "F", "B3LYP-D4_lengths_Å": [1.724], "ωB97M-V_bond_orders": [0.51]}, {"donor": "H₂O", "B3LYP-D4_lengths_Å": [1.917, 1.917, 1.934, 1.94, 1.944], "ωB97M-V_bond_orders": [0.36, 0.36, 0.35, 0.35, 0.35]}], "ωB97M-V_charges_e": {"Al": 1.58, "F": -0.68, "H₂O, on average": 0.22}, "most_positive_proton": {"on": "O", "ωB97M-V_charge_e": 0.457, "B3LYP-D4_bond_length_Å": 0.972}, "ωB97M-V_levels_eV": {"highest filled": -12.737, "lowest empty": 0.251}, "ωB97M-V_dipole_D": 12.92, "ωB97M-V_SMD_solvation_energy_kJ_per_mol": -1036.5, "CCSD_T1_diagnostic": 0.0093, "B3LYP-D4_zero_point_energy_kJ_per_mol": 338.4, "symmetry_number": 4, "searched": {"relaxations by the learned potential": 264, "constitutions ranked by DFT": 9, "forms that DFT began to relax": 4}, "B3LYP-D4_harmonic_wavenumbers_cm⁻¹": "36 125 150 155 161 188 204 227 231 234 257 272 278 282 303 314 322 340 366 373 388 466 496 519 651 677 701 726 731 753 1576 1578 1593 1603 1615 3730 3732 3734 3735 3739 3799 3804 3805 3807 3807", "B3LYP-D4_atoms_Å": "Al 0.000 0.000 0.000; F -0.331 1.092 1.293; O -1.855 -0.462 -0.144; O 1.869 0.424 0.034; O 0.387 -1.209 -1.459; O 0.318 -1.501 1.193; O -0.245 1.367 -1.354; H -2.463 -0.283 0.594; H -2.161 -1.267 -0.595; H 2.270 0.806 0.833; H 2.533 -0.142 -0.394; H 0.352 -2.174 -1.344; H 0.116 -1.008 -2.371; H -0.342 -2.210 1.285; H 1.195 -1.920 1.232; H -1.028 1.353 -1.931; H 0.508 1.652 -1.899", "its_clusters_with_outer_waters": [{"hydrogen_bonds_given_to_the_outer_waters": 9, "hydrogen_bonds_taken_from_them": 2, "ωB97M-V_charge_on_them_e": 0.71, "B3LYP-D4_bonds_to_the_centre_Å": {"F": [1.791], "H₂O": [1.9, 1.909, 1.919, 1.93, 1.941]}, "ωB97M-V_chemical_potential_less_that_with_no_outer_waters_kJ_per_mol": -69.3}], "the_first_cluster's_B3LYP-D4_atoms_Å": "Al 0.000 0.000 0.000; F -0.736 1.393 0.851; O -1.727 -0.748 -0.264; O 1.720 0.765 0.320; O 0.877 -1.476 -0.858; O 0.185 -0.965 1.674; O -0.148 0.879 -1.712; H -2.344 -0.901 0.506; H -1.883 -1.488 -0.910; H 1.734 1.743 0.488; H 2.537 0.515 -0.195; H 0.547 -2.399 -0.686; H 1.128 -1.412 -1.819; H -0.327 -1.816 1.846; H 1.093 -1.105 1.985; H -0.604 0.352 -2.423; H 0.704 1.188 -2.121; O 3.880 0.212 -1.122; H 4.749 0.459 -0.773; H 3.969 -0.707 -1.490; O -3.279 -1.207 1.849; H -3.064 -0.385 2.366; H -4.239 -1.212 1.721; O -1.164 -0.758 -3.618; H -1.763 -0.500 -4.335; H -1.584 -1.523 -3.160; O -0.219 -3.864 -0.348; H 0.263 -4.705 -0.321; H -0.624 -3.734 0.546; O 3.912 -2.240 -2.302; H 3.067 -2.124 -2.782; H 3.750 -2.970 -1.684; O -2.065 -2.770 -1.994; H -1.443 -3.375 -1.523; H -2.929 -3.210 -2.004; O 1.165 3.349 0.798; H 0.290 2.938 0.955; H 1.432 3.715 1.654; O 2.200 1.405 -2.912; H 2.953 1.168 -2.321; H 2.470 2.182 -3.423; O -1.288 -3.102 2.029; H -2.144 -2.619 2.053; H -1.211 -3.610 2.874; O -1.069 -4.528 4.350; H -0.311 -4.267 4.898; H -0.940 -5.476 4.192; O 1.547 -1.248 -3.481; H 0.607 -1.201 -3.763; H 1.837 -0.310 -3.479; O -2.406 1.097 2.942; H -1.887 0.995 3.754; H -1.743 1.248 2.229"}], "run_times": ["a search by a learned potential (OrbMol-v2, with a cheap continuum), with single points by B3LYP-D4 in C-PCM water in PySCF, 3 runs (3 to 22 atoms): 18 to 296 s each on 8 vCPUs (AMD EPYC).", "relaxation of the likeliest forms by B3LYP-D4 in C-PCM water, in PySCF, 2 runs (17 to 19 atoms): 181 to 284 s each on 8 vCPUs (AMD EPYC).", "a search by a learned potential (OrbMol-v2, with a cheap continuum), with single points and forces by B3LYP-D4 in C-PCM water in PySCF, 2 runs (17 to 22 atoms): 151 to 209 s each on 8 vCPUs (AMD EPYC).", "relaxation of the likeliest forms by B3LYP-D4 in C-PCM water, in PySCF (3 atoms): 17 s on 4 vCPUs (AMD EPYC).", "vibrations by B3LYP-D4 in C-PCM water, in PySCF (3 atoms): 5 s on 4 vCPUs (AMD EPYC).", "def2-TZVPD single points in PySCF, in four functionals in SMD water, and in ωB97M-V also in C-PCM and a vacuum, 5 runs (1 to 19 atoms): 8 to 434 s each on 4 vCPUs (AMD EPYC).", "vibrations by B3LYP-D4 in C-PCM water, in PySCF, 2 runs (17 to 19 atoms): 191 to 289 s each on 16 vCPUs (AMD EPYC).", "a search of outer waters by a learned potential (OrbMol-v2, with a cheap continuum), 7 runs (37 to 55 atoms): 409 to 1,161 s each on 32 vCPUs (AMD EPYC, Intel Xeon).", "relaxation with outer waters by B3LYP-D4 in C-PCM water, in PySCF, 7 runs (37 to 55 atoms): 219 to 1,426 s each on 16 vCPUs (AMD EPYC).", "vibrations with outer waters by B3LYP-D4 in C-PCM water, in PySCF, 11 runs (37 to 55 atoms): 590 to 2,334 s each on 32 vCPUs (AMD EPYC).", "def2-TZVPD single points in PySCF, in three functionals in SMD water, 4 runs (53 to 55 atoms): 827 to 2,255 s each on 16 vCPUs (AMD EPYC).", "single point by B3LYP-D4 in C-PCM water, in PySCF (1 atoms): 10 s on 4 vCPUs (AMD EPYC).", "def2-TZVPD single points in PySCF, in three functionals in SMD water, 3 runs (37 atoms): 510 to 528 s each on 8 vCPUs (AMD EPYC)."]}